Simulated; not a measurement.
{"formula": "Ca5ZnPb3", "space_group": "P6_3/mcm", "property": "electric field gradients and quadrupole couplings", "method": {"name": "r²SCAN", "program": "dft", "known_error": "In our tests on 74 crystals, 83 quadrupole couplings of various elements lay typically 10% from the measured ones, and within 25% four times in five, though small ones can be far off."}, "notes": ["The gradients are for atoms at rest. Vzz is the tensor's principal value of largest size. A coupling is the size of eQVzz/h, for the isotope's tabulated quadrupole moment Q (Stone, IAEA, INDC(NDS)-0833, 2021). A site's number counts its element's sites in the structure's order.", "Spin–orbit coupling is left out, which can move the gradients at and beside Pb. In our tests it moved some heavy elements' by next to nothing, and Bi's in Bi₂Se₃ by over half.", "We haven't compared a gradient at Pb with measurement, so the known error doesn't cover it."], "caution": "Some of these results are doubtful; see the notes after them.", "values": {"sites": {"Ca1": {"Vzz_1e21_V_per_m2": 0.62, "asymmetry": 0.0, "isotope": "43Ca", "quadrupole_coupling_size_MHz": 0.611, "highest_NQR_line_MHz": 0.131}, "Ca2": {"Vzz_1e21_V_per_m2": 1.0, "asymmetry": 0.83, "isotope": "43Ca", "quadrupole_coupling_size_MHz": 0.989, "highest_NQR_line_MHz": 0.196}, "Zn": {"Vzz_1e21_V_per_m2": -1.13, "asymmetry": 0.0, "Vzz_axis": "along c (towards a neighbouring Zn)", "isotope": "67Zn", "quadrupole_coupling_size_MHz": 3.33, "highest_NQR_line_MHz": 0.999}, "Pb": {"Vzz_1e21_V_per_m2": -44.0, "asymmetry": 0.66}}}, "structure": {"cell": {"a": 9.488, "c": 6.855}, "sites": [["Ca", "4d", "1/3", "2/3", 0], ["Ca", "6g", 0.2716, 0, 0.25], ["Zn", "2b", 0, 0, 0], ["Pb", "6g", 0.6153, 0, 0.25]], "relaxed_in": "r²SCAN", "starting_structure": "a calculated one from the Materials Cloud three-dimensional crystals database, as copied in the data set Massive Atomic Diversity"}, "ground_state": {"method": "r²SCAN", "program": "dft", "energy_above_hull_meV_per_atom": 53, "magnetic_order": "none"}, "notes_on_the_results": {"notes": ["At Zn, a coarser mesh of k-points changes the gradient by 13%.", "At Ca1, Ca2 and Pb, a coarser mesh of k-points may change the gradient by up to a quarter, or by 0.04 × 10²¹ V/m² where it is small.", "Where the asymmetry is near 1, Vzz's sign and axis say little."]}, "run_times": {"this_property": ["r²SCAN single point with electric field gradients, 2 runs (18 atoms): 12 s (216 k-points) and 19 s (490 k-points) on 16 vCPUs (AMD EPYC)."]}}